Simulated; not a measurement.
{"series": "XPS lines: the O vacancy in a stack of amorphous Al₂O₃ on amorphous InGaZn₄O₇, by its depth at interface 1, amorphous InGaZn₄O₇ under amorphous Al₂O₃", "what_changes": "its depth. The atom with the hole differs too, as each member says", "about": "These values are gathered from the members' own records, and the series may have further members that aren't given here. A pair of members is compared in the methods that have both. The methods disagree on it if two put it in opposite orders, each by more than any stated margin, and it's otherwise too close to tell if one is within that margin. Signs are counted likewise. A percentage is null where the mean size is within the margin. Agreement between methods doesn't show that they're right.", "quantities": [{"quantity": "the change that the defect makes in an atom's O 1s binding energy, in eV, with the defect in charge 0", "methods_and_checks": ["XPS binding energies by ΔSCF in VASP 6.6.1, with plane waves to 420 eV and PAW potentials, in the screened hybrid HSE06, the meta-GGA r²SCAN and the GGA PBEsol, each self-consistent. A binding energy is the total energy with one core electron taken from one atom, less the ground state's, with the atoms held. The valence electrons relax about the hole. The hole is spherical and has no spin, and the other core electrons are frozen, so there are no multiplets, spin–orbit splittings, satellites or widths. The structures were relaxed beforehand in our DFT code's HSE06. The runs have the one k-point (¼, ¼, ¼). The electron leaves the cell, and the hole's periodic images are removed by this study's own solution of Komsa and Pasquarello's model, with the layers' calculated optical permittivities. That leaves a lone hole at its nearest interface, with the thick layer on each side going on for ever, and with any layer of under 8.5 Å between them as it is. No layer has free carriers. The defect has the lowest form that a search found near its site, from starts that were built by rule or proposed by learned potentials. It's named as it was built, and its bonds show what it became. Only a few of the added and near atoms have a hole. Most near ones were picked for a bond to an added atom or for the largest change of their potential in our DFT code, so they aren't typical. Each charge has the spin that a search for lower electronic states found in our DFT code, and keeps it with the hole. Of the charges that stayed at the defect, those given are up to three that HSE06 has lowest as the Fermi level crosses the upper half of the gap of amorphous InGaZn₄O₇, with the one at its top, and the neutral one of a bare O vacancy. None under −4 was tried, and those over +4 only for some impurities and added protons. The defect's own images are removed by that model too, with static permittivities, and its cell is lined up with the clean stack at the far atoms. Each binding energy is calculated as a difference from the same line in a gas, and put on an absolute scale by the measured O 1s at 539.9 eV in H₂O (as given in Huang, J. Chem. Theory Comput., 20, 7990, 2024). A shift uses no measured value. The valence edge of amorphous InGaZn₄O₇ is its bulk's, at the layer's middle in the clean stack, in each functional's own bands, and a crystal's includes spin–orbit coupling. Its distance from this cell's last filled level is our DFT code's, with r²SCAN's for PBEsol. A measurement from the Fermi level is higher by that level's height over the edge. Against measurements, this study's HSE06 values (r²SCAN's at metals) were off on average by 0.32 eV (28.4%) in 55 shifts of atoms at interfaces or defects (with the right sign in 50 of the 51 of 0.3 eV or more), 0.33 eV (12.1%) in 16 shifts between layers (with the right sign in 16 of the 16 of 0.3 eV or more) and 0.42 eV (42% of a typical shift of 1 eV) in 38 lines counted from another element's or from a metal's Fermi level. Our marks are 25% with nine right signs in ten for each of the first two groups, and 0.5 eV for the third. By those, the first misses. Without GeO₂'s values, whose miss led us to change Ge's PAW file, the first group was 0.29 eV (26.6%) off, and the first misses. 49 more measured values have no calculated one. A measured peak's assignment to a bonding is itself often inferred, and some were measured on another shell, as Ga's and Ge's 3d. Of the shifts in the first two groups, O's 12 were 0.50 eV (32.1%) off. As a test of the frozen core, HSE06's shifts between gas molecules were set against all-electron ΔSCF in PySCF: O 1s was, on average over 15 shifts, 0.02 eV (1%) off. Each value is one atom's, in one small model, and atoms of one bonding differ by a few tenths of an eV in a glass. The core is frozen but for the hole."], "members": [{"member": "a vacancy of O (built at O123), 2.2 Å into the amorphous InGaZn₄O₇ from interface 1: O116, 4.6 Å from the defect's centre, with bonds to three Al", "HSE06": -0.03, "r²SCAN": -0.03, "PBEsol": -0.03}, {"member": "a vacancy of O (built at O123), 2.2 Å into the amorphous InGaZn₄O₇ from interface 1: O122, 2.7 Å from the defect's centre, with bonds to three Zn and one In", "HSE06": -0.07, "r²SCAN": -0.06, "PBEsol": -0.04}, {"member": "a vacancy of O (built at O248), 1.0 Å into the amorphous InGaZn₄O₇ from interface 1: O74, 2.9 Å from the defect's centre, with bonds to three Zn and one Ga", "note": "With the defect in charge 0, Al185 lies 1.4 Å from its own site in the clean stack; 12 bonds beyond the defect's own atoms have formed or broken, so the changes include a rearrangement of the stack.", "PBEsol": -0.1}, {"member": "a vacancy of O (built at O248), 1.0 Å into the amorphous InGaZn₄O₇ from interface 1: O94, 5.1 Å from the defect's centre, with bonds to three Al and one Zn", "note": "With the defect in charge 0, Al185 lies 1.4 Å from its own site in the clean stack; 12 bonds beyond the defect's own atoms have formed or broken, so the changes include a rearrangement of the stack."}, {"member": "a vacancy of O (built at O255), 0.1 Å into the amorphous Al₂O₃ from interface 1: O104, 2.8 Å from the defect's centre, with bonds to two Zn and one Al", "note": "With the defect in charge 0, 7 bonds beyond the defect's own atoms have formed or broken, so the changes include a rearrangement of the stack."}, {"member": "a vacancy of O (built at O255), 0.1 Å into the amorphous Al₂O₃ from interface 1: O273, 2.4 Å from the defect's centre, with bonds to three Al and one Zn", "note": "With the defect in charge 0, 7 bonds beyond the defect's own atoms have formed or broken, so the changes include a rearrangement of the stack."}]}, {"quantity": "the change that the defect makes in an atom's O 1s binding energy, in eV, with the defect in charge +2", "methods_and_checks": ["XPS binding energies by ΔSCF in VASP 6.6.1, with plane waves to 420 eV and PAW potentials, in the screened hybrid HSE06, the meta-GGA r²SCAN and the GGA PBEsol, each self-consistent. A binding energy is the total energy with one core electron taken from one atom, less the ground state's, with the atoms held. The valence electrons relax about the hole. The hole is spherical and has no spin, and the other core electrons are frozen, so there are no multiplets, spin–orbit splittings, satellites or widths. The structures were relaxed beforehand in our DFT code's HSE06. The runs have the one k-point (¼, ¼, ¼). The electron leaves the cell, and the hole's periodic images are removed by this study's own solution of Komsa and Pasquarello's model, with the layers' calculated optical permittivities. That leaves a lone hole at its nearest interface, with the thick layer on each side going on for ever, and with any layer of under 8.5 Å between them as it is. No layer has free carriers. The defect has the lowest form that a search found near its site, from starts that were built by rule or proposed by learned potentials. It's named as it was built, and its bonds show what it became. Only a few of the added and near atoms have a hole. Most near ones were picked for a bond to an added atom or for the largest change of their potential in our DFT code, so they aren't typical. Each charge has the spin that a search for lower electronic states found in our DFT code, and keeps it with the hole. Of the charges that stayed at the defect, those given are up to three that HSE06 has lowest as the Fermi level crosses the upper half of the gap of amorphous InGaZn₄O₇, with the one at its top, and the neutral one of a bare O vacancy. None under −4 was tried, and those over +4 only for some impurities and added protons. The defect's own images are removed by that model too, with static permittivities, and its cell is lined up with the clean stack at the far atoms. Each binding energy is calculated as a difference from the same line in a gas, and put on an absolute scale by the measured O 1s at 539.9 eV in H₂O (as given in Huang, J. Chem. Theory Comput., 20, 7990, 2024). A shift uses no measured value. The valence edge of amorphous InGaZn₄O₇ is its bulk's, at the layer's middle in the clean stack, in each functional's own bands, and a crystal's includes spin–orbit coupling. Its distance from this cell's last filled level is our DFT code's, with r²SCAN's for PBEsol. A measurement from the Fermi level is higher by that level's height over the edge. Against measurements, this study's HSE06 values (r²SCAN's at metals) were off on average by 0.32 eV (28.4%) in 55 shifts of atoms at interfaces or defects (with the right sign in 50 of the 51 of 0.3 eV or more), 0.33 eV (12.1%) in 16 shifts between layers (with the right sign in 16 of the 16 of 0.3 eV or more) and 0.42 eV (42% of a typical shift of 1 eV) in 38 lines counted from another element's or from a metal's Fermi level. Our marks are 25% with nine right signs in ten for each of the first two groups, and 0.5 eV for the third. By those, the first misses. Without GeO₂'s values, whose miss led us to change Ge's PAW file, the first group was 0.29 eV (26.6%) off, and the first misses. 49 more measured values have no calculated one. A measured peak's assignment to a bonding is itself often inferred, and some were measured on another shell, as Ga's and Ge's 3d. Of the shifts in the first two groups, O's 12 were 0.50 eV (32.1%) off. As a test of the frozen core, HSE06's shifts between gas molecules were set against all-electron ΔSCF in PySCF: O 1s was, on average over 15 shifts, 0.02 eV (1%) off. Each value is one atom's, in one small model, and atoms of one bonding differ by a few tenths of an eV in a glass. The core is frozen but for the hole."], "members": [{"member": "a vacancy of O (built at O123), 2.2 Å into the amorphous InGaZn₄O₇ from interface 1: O116, 4.6 Å from the defect's centre, with bonds to three Al and one Zn", "HSE06": 0.81, "PBEsol": 0.72}, {"member": "a vacancy of O (built at O123), 2.2 Å into the amorphous InGaZn₄O₇ from interface 1: O122, 2.6 Å from the defect's centre, with bonds to three Zn and one In", "HSE06": 1.17, "r²SCAN": 1.09, "PBEsol": 1.0}, {"member": "a vacancy of O (built at O248), 1.0 Å into the amorphous InGaZn₄O₇ from interface 1: O74, 3.3 Å from the defect's centre, with bonds to three Zn and one Ga", "note": "With the defect in charge +2, 4 bonds beyond the defect's own atoms have formed or broken, so the changes include a rearrangement of the stack.", "r²SCAN": 0.1, "PBEsol": 0.1}, {"member": "a vacancy of O (built at O248), 1.0 Å into the amorphous InGaZn₄O₇ from interface 1: O94, 5.0 Å from the defect's centre, with bonds to three Al", "note": "With the defect in charge +2, 4 bonds beyond the defect's own atoms have formed or broken, so the changes include a rearrangement of the stack."}, {"member": "a vacancy of O (built at O255), 0.1 Å into the amorphous Al₂O₃ from interface 1: O104, 2.2 Å from the defect's centre, with bonds to two Al and two Zn", "note": "With the defect in charge +2, 6 bonds beyond the defect's own atoms have formed or broken, so the changes include a rearrangement of the stack.", "HSE06": 1.0}, {"member": "a vacancy of O (built at O255), 0.1 Å into the amorphous Al₂O₃ from interface 1: O273, 2.4 Å from the defect's centre, with bonds to three Al and one Zn", "note": "With the defect in charge +2, 6 bonds beyond the defect's own atoms have formed or broken, so the changes include a rearrangement of the stack."}]}, {"quantity": "the change that the defect makes in an atom's Zn 2p binding energy, in eV, with the defect in charge 0", "methods_and_checks": ["XPS binding energies by ΔSCF in VASP 6.6.1, with plane waves to 420 eV and PAW potentials, in the screened hybrid HSE06, the meta-GGA r²SCAN and the GGA PBEsol, each self-consistent. A binding energy is the total energy with one core electron taken from one atom, less the ground state's, with the atoms held. The valence electrons relax about the hole. The hole is spherical and has no spin, and the other core electrons are frozen, so there are no multiplets, spin–orbit splittings, satellites or widths. The structures were relaxed beforehand in our DFT code's HSE06. The runs have the one k-point (¼, ¼, ¼). The electron leaves the cell, and the hole's periodic images are removed by this study's own solution of Komsa and Pasquarello's model, with the layers' calculated optical permittivities. That leaves a lone hole at its nearest interface, with the thick layer on each side going on for ever, and with any layer of under 8.5 Å between them as it is. No layer has free carriers. The defect has the lowest form that a search found near its site, from starts that were built by rule or proposed by learned potentials. It's named as it was built, and its bonds show what it became. Only a few of the added and near atoms have a hole. Most near ones were picked for a bond to an added atom or for the largest change of their potential in our DFT code, so they aren't typical. Each charge has the spin that a search for lower electronic states found in our DFT code, and keeps it with the hole. Of the charges that stayed at the defect, those given are up to three that HSE06 has lowest as the Fermi level crosses the upper half of the gap of amorphous InGaZn₄O₇, with the one at its top, and the neutral one of a bare O vacancy. None under −4 was tried, and those over +4 only for some impurities and added protons. The defect's own images are removed by that model too, with static permittivities, and its cell is lined up with the clean stack at the far atoms. Each binding energy is calculated as a difference from the same line in a gas, and put on an absolute scale by the measured Zn 2p₃/₂ at 1029.1 eV in Zn (as given in J. Chem. Phys., 68, 696, 1978). A shift uses no measured value. The valence edge of amorphous InGaZn₄O₇ is its bulk's, at the layer's middle in the clean stack, in each functional's own bands, and a crystal's includes spin–orbit coupling. Its distance from this cell's last filled level is our DFT code's, with r²SCAN's for PBEsol. A measurement from the Fermi level is higher by that level's height over the edge. Against measurements, this study's HSE06 values (r²SCAN's at metals) were off on average by 0.32 eV (28.4%) in 55 shifts of atoms at interfaces or defects (with the right sign in 50 of the 51 of 0.3 eV or more), 0.33 eV (12.1%) in 16 shifts between layers (with the right sign in 16 of the 16 of 0.3 eV or more) and 0.42 eV (42% of a typical shift of 1 eV) in 38 lines counted from another element's or from a metal's Fermi level. Our marks are 25% with nine right signs in ten for each of the first two groups, and 0.5 eV for the third. By those, the first misses. Without GeO₂'s values, whose miss led us to change Ge's PAW file, the first group was 0.29 eV (26.6%) off, and the first misses. 49 more measured values have no calculated one. A measured peak's assignment to a bonding is itself often inferred, and some were measured on another shell, as Ga's and Ge's 3d. As a test of the frozen core, HSE06's shifts between gas molecules were set against all-electron ΔSCF in PySCF: Zn 2p was, on average over 2 shifts, 0.07 eV (5%) too small. Each value is one atom's, in one small model, and atoms of one bonding differ by a few tenths of an eV in a glass. The core is frozen but for the hole."], "members": [{"member": "a vacancy of O (built at O123), 2.2 Å into the amorphous InGaZn₄O₇ from interface 1: Zn52, 1.7 Å from the defect's centre, with bonds to three O and one Zn", "PBEsol": 0.16}, {"member": "a vacancy of O (built at O123), 2.2 Å into the amorphous InGaZn₄O₇ from interface 1: Zn53, 1.8 Å from the defect's centre, with bonds to three O and one Zn", "HSE06": 0.14, "r²SCAN": 0.14, "PBEsol": 0.14}, {"member": "a vacancy of O (built at O248), 1.0 Å into the amorphous InGaZn₄O₇ from interface 1: Zn34, 1.7 Å from the defect's centre, with bonds to two O and one Ga", "note": "With the defect in charge 0, Al185 lies 1.4 Å from its own site in the clean stack; 12 bonds beyond the defect's own atoms have formed or broken, so the changes include a rearrangement of the stack.", "HSE06": 0.09}, {"member": "a vacancy of O (built at O255), 0.1 Å into the amorphous Al₂O₃ from interface 1: Zn34, 1.2 Å from the defect's centre, with bonds to two O and one Al", "note": "With the defect in charge 0, 7 bonds beyond the defect's own atoms have formed or broken, so the changes include a rearrangement of the stack.", "PBEsol": -0.09}]}, {"quantity": "the change that the defect makes in an atom's Zn 2p binding energy, in eV, with the defect in charge +2", "methods_and_checks": ["XPS binding energies by ΔSCF in VASP 6.6.1, with plane waves to 420 eV and PAW potentials, in the screened hybrid HSE06, the meta-GGA r²SCAN and the GGA PBEsol, each self-consistent. A binding energy is the total energy with one core electron taken from one atom, less the ground state's, with the atoms held. The valence electrons relax about the hole. The hole is spherical and has no spin, and the other core electrons are frozen, so there are no multiplets, spin–orbit splittings, satellites or widths. The structures were relaxed beforehand in our DFT code's HSE06. The runs have the one k-point (¼, ¼, ¼). The electron leaves the cell, and the hole's periodic images are removed by this study's own solution of Komsa and Pasquarello's model, with the layers' calculated optical permittivities. That leaves a lone hole at its nearest interface, with the thick layer on each side going on for ever, and with any layer of under 8.5 Å between them as it is. No layer has free carriers. The defect has the lowest form that a search found near its site, from starts that were built by rule or proposed by learned potentials. It's named as it was built, and its bonds show what it became. Only a few of the added and near atoms have a hole. Most near ones were picked for a bond to an added atom or for the largest change of their potential in our DFT code, so they aren't typical. Each charge has the spin that a search for lower electronic states found in our DFT code, and keeps it with the hole. Of the charges that stayed at the defect, those given are up to three that HSE06 has lowest as the Fermi level crosses the upper half of the gap of amorphous InGaZn₄O₇, with the one at its top, and the neutral one of a bare O vacancy. None under −4 was tried, and those over +4 only for some impurities and added protons. The defect's own images are removed by that model too, with static permittivities, and its cell is lined up with the clean stack at the far atoms. Each binding energy is calculated as a difference from the same line in a gas, and put on an absolute scale by the measured Zn 2p₃/₂ at 1029.1 eV in Zn (as given in J. Chem. Phys., 68, 696, 1978). A shift uses no measured value. The valence edge of amorphous InGaZn₄O₇ is its bulk's, at the layer's middle in the clean stack, in each functional's own bands, and a crystal's includes spin–orbit coupling. Its distance from this cell's last filled level is our DFT code's, with r²SCAN's for PBEsol. A measurement from the Fermi level is higher by that level's height over the edge. Against measurements, this study's HSE06 values (r²SCAN's at metals) were off on average by 0.32 eV (28.4%) in 55 shifts of atoms at interfaces or defects (with the right sign in 50 of the 51 of 0.3 eV or more), 0.33 eV (12.1%) in 16 shifts between layers (with the right sign in 16 of the 16 of 0.3 eV or more) and 0.42 eV (42% of a typical shift of 1 eV) in 38 lines counted from another element's or from a metal's Fermi level. Our marks are 25% with nine right signs in ten for each of the first two groups, and 0.5 eV for the third. By those, the first misses. Without GeO₂'s values, whose miss led us to change Ge's PAW file, the first group was 0.29 eV (26.6%) off, and the first misses. 49 more measured values have no calculated one. A measured peak's assignment to a bonding is itself often inferred, and some were measured on another shell, as Ga's and Ge's 3d. As a test of the frozen core, HSE06's shifts between gas molecules were set against all-electron ΔSCF in PySCF: Zn 2p was, on average over 2 shifts, 0.07 eV (5%) too small. Each value is one atom's, in one small model, and atoms of one bonding differ by a few tenths of an eV in a glass. The core is frozen but for the hole."], "members": [{"member": "a vacancy of O (built at O123), 2.2 Å into the amorphous InGaZn₄O₇ from interface 1: Zn52, 2.6 Å from the defect's centre, with bonds to three O", "HSE06": 1.4, "r²SCAN": 1.31}, {"member": "a vacancy of O (built at O123), 2.2 Å into the amorphous InGaZn₄O₇ from interface 1: Zn53, 2.5 Å from the defect's centre, with bonds to three O", "HSE06": 1.48, "r²SCAN": 1.36, "PBEsol": 1.21}, {"member": "a vacancy of O (built at O248), 1.0 Å into the amorphous InGaZn₄O₇ from interface 1: Zn34, 2.1 Å from the defect's centre, with bonds to four O", "note": "With the defect in charge +2, 4 bonds beyond the defect's own atoms have formed or broken, so the changes include a rearrangement of the stack.", "PBEsol": 1.0}, {"member": "a vacancy of O (built at O255), 0.1 Å into the amorphous Al₂O₃ from interface 1: Zn34, 2.1 Å from the defect's centre, with bonds to four O", "note": "With the defect in charge +2, 6 bonds beyond the defect's own atoms have formed or broken, so the changes include a rearrangement of the stack."}]}, {"quantity": "the change that the defect makes in an atom's Al 2p binding energy, in eV, with the defect in charge +2", "methods_and_checks": ["XPS binding energies by ΔSCF in VASP 6.6.1, with plane waves to 420 eV and PAW potentials, in the screened hybrid HSE06, the meta-GGA r²SCAN and the GGA PBEsol, each self-consistent. A binding energy is the total energy with one core electron taken from one atom, less the ground state's, with the atoms held. The valence electrons relax about the hole. The hole is spherical and has no spin, and the other core electrons are frozen, so there are no multiplets, spin–orbit splittings, satellites or widths. The structures were relaxed beforehand in our DFT code's HSE06. The runs have the one k-point (¼, ¼, ¼). The electron leaves the cell, and the hole's periodic images are removed by this study's own solution of Komsa and Pasquarello's model, with the layers' calculated optical permittivities. That leaves a lone hole at its nearest interface, with the thick layer on each side going on for ever, and with any layer of under 8.5 Å between them as it is. No layer has free carriers. The defect has the lowest form that a search found near its site, from starts that were built by rule or proposed by learned potentials. It's named as it was built, and its bonds show what it became. Only a few of the added and near atoms have a hole. Most near ones were picked for a bond to an added atom or for the largest change of their potential in our DFT code, so they aren't typical. Each charge has the spin that a search for lower electronic states found in our DFT code, and keeps it with the hole. Of the charges that stayed at the defect, those given are up to three that HSE06 has lowest as the Fermi level crosses the upper half of the gap of amorphous InGaZn₄O₇, with the one at its top, and the neutral one of a bare O vacancy. None under −4 was tried, and those over +4 only for some impurities and added protons. The defect's own images are removed by that model too, with static permittivities, and its cell is lined up with the clean stack at the far atoms. Each binding energy is calculated as a difference from the same line in a gas, and put on an absolute scale by the measured Al 2p at 79.33 eV in Al(C₅H₇O₂)₃ (as given in Schaaf, Lawrence Berkeley Laboratory preprint LBL-4176, 1975, on an old scale that is probably about 0.2 eV low). A shift uses no measured value. The valence edge of amorphous InGaZn₄O₇ is its bulk's, at the layer's middle in the clean stack, in each functional's own bands, and a crystal's includes spin–orbit coupling. Its distance from this cell's last filled level is our DFT code's, with r²SCAN's for PBEsol. A measurement from the Fermi level is higher by that level's height over the edge. Against measurements, this study's HSE06 values (r²SCAN's at metals) were off on average by 0.32 eV (28.4%) in 55 shifts of atoms at interfaces or defects (with the right sign in 50 of the 51 of 0.3 eV or more), 0.33 eV (12.1%) in 16 shifts between layers (with the right sign in 16 of the 16 of 0.3 eV or more) and 0.42 eV (42% of a typical shift of 1 eV) in 38 lines counted from another element's or from a metal's Fermi level. Our marks are 25% with nine right signs in ten for each of the first two groups, and 0.5 eV for the third. By those, the first misses. Without GeO₂'s values, whose miss led us to change Ge's PAW file, the first group was 0.29 eV (26.6%) off, and the first misses. 49 more measured values have no calculated one. A measured peak's assignment to a bonding is itself often inferred, and some were measured on another shell, as Ga's and Ge's 3d. As a test of the frozen core, HSE06's shifts between gas molecules were set against all-electron ΔSCF in PySCF: Al 2p was, on average over 2 shifts, 0.15 eV (12%) off. Each value is one atom's, in one small model, and atoms of one bonding differ by a few tenths of an eV in a glass. The core is frozen but for the hole."], "members": [{"member": "a vacancy of O (built at O248), 1.0 Å into the amorphous InGaZn₄O₇ from interface 1: Al185, 3.1 Å from the defect's centre, with bonds to four O", "note": "With the defect in charge +2, 4 bonds beyond the defect's own atoms have formed or broken, so the changes include a rearrangement of the stack.", "HSE06": 0.5}, {"member": "a vacancy of O (built at O255), 0.1 Å into the amorphous Al₂O₃ from interface 1: Al146, 2.0 Å from the defect's centre, with bonds to five O", "note": "With the defect in charge +2, 6 bonds beyond the defect's own atoms have formed or broken, so the changes include a rearrangement of the stack."}]}, {"quantity": "the change that the defect makes in an atom's Al 2p binding energy, in eV, with the defect in charge 0", "methods_and_checks": ["XPS binding energies by ΔSCF in VASP 6.6.1, with plane waves to 420 eV and PAW potentials, in the screened hybrid HSE06, the meta-GGA r²SCAN and the GGA PBEsol, each self-consistent. A binding energy is the total energy with one core electron taken from one atom, less the ground state's, with the atoms held. The valence electrons relax about the hole. The hole is spherical and has no spin, and the other core electrons are frozen, so there are no multiplets, spin–orbit splittings, satellites or widths. The structures were relaxed beforehand in our DFT code's HSE06. The runs have the one k-point (¼, ¼, ¼). The electron leaves the cell, and the hole's periodic images are removed by this study's own solution of Komsa and Pasquarello's model, with the layers' calculated optical permittivities. That leaves a lone hole at its nearest interface, with the thick layer on each side going on for ever, and with any layer of under 8.5 Å between them as it is. No layer has free carriers. The defect has the lowest form that a search found near its site, from starts that were built by rule or proposed by learned potentials. It's named as it was built, and its bonds show what it became. Only a few of the added and near atoms have a hole. Most near ones were picked for a bond to an added atom or for the largest change of their potential in our DFT code, so they aren't typical. Each charge has the spin that a search for lower electronic states found in our DFT code, and keeps it with the hole. Of the charges that stayed at the defect, those given are up to three that HSE06 has lowest as the Fermi level crosses the upper half of the gap of amorphous InGaZn₄O₇, with the one at its top, and the neutral one of a bare O vacancy. None under −4 was tried, and those over +4 only for some impurities and added protons. The defect's own images are removed by that model too, with static permittivities, and its cell is lined up with the clean stack at the far atoms. Each binding energy is calculated as a difference from the same line in a gas, and put on an absolute scale by the measured Al 2p at 79.33 eV in Al(C₅H₇O₂)₃ (as given in Schaaf, Lawrence Berkeley Laboratory preprint LBL-4176, 1975, on an old scale that is probably about 0.2 eV low). A shift uses no measured value. The valence edge of amorphous InGaZn₄O₇ is its bulk's, at the layer's middle in the clean stack, in each functional's own bands, and a crystal's includes spin–orbit coupling. Its distance from this cell's last filled level is our DFT code's, with r²SCAN's for PBEsol. A measurement from the Fermi level is higher by that level's height over the edge. Against measurements, this study's HSE06 values (r²SCAN's at metals) were off on average by 0.32 eV (28.4%) in 55 shifts of atoms at interfaces or defects (with the right sign in 50 of the 51 of 0.3 eV or more), 0.33 eV (12.1%) in 16 shifts between layers (with the right sign in 16 of the 16 of 0.3 eV or more) and 0.42 eV (42% of a typical shift of 1 eV) in 38 lines counted from another element's or from a metal's Fermi level. Our marks are 25% with nine right signs in ten for each of the first two groups, and 0.5 eV for the third. By those, the first misses. Without GeO₂'s values, whose miss led us to change Ge's PAW file, the first group was 0.29 eV (26.6%) off, and the first misses. 49 more measured values have no calculated one. A measured peak's assignment to a bonding is itself often inferred, and some were measured on another shell, as Ga's and Ge's 3d. As a test of the frozen core, HSE06's shifts between gas molecules were set against all-electron ΔSCF in PySCF: Al 2p was, on average over 2 shifts, 0.15 eV (12%) off. Each value is one atom's, in one small model, and atoms of one bonding differ by a few tenths of an eV in a glass. The core is frozen but for the hole."], "members": [{"member": "a vacancy of O (built at O248), 1.0 Å into the amorphous InGaZn₄O₇ from interface 1: Al185, 3.2 Å from the defect's centre, with bonds to four O", "note": "With the defect in charge 0, Al185 lies 1.4 Å from its own site in the clean stack; 12 bonds beyond the defect's own atoms have formed or broken, so the changes include a rearrangement of the stack.", "r²SCAN": 0.3}, {"member": "a vacancy of O (built at O255), 0.1 Å into the amorphous Al₂O₃ from interface 1: Al146, 1.9 Å from the defect's centre, with bonds to four O and one Zn", "note": "With the defect in charge 0, 7 bonds beyond the defect's own atoms have formed or broken, so the changes include a rearrangement of the stack.", "HSE06": -0.5}]}]}